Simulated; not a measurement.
{"formula": "W6Mo5Cr", "space_group": "P-1", "property": "relaxed structure and formation energy", "method": {"name": "r²SCAN", "program": "dft", "known_error": "On alloys and other crystals with few anions or none in our tests, it missed measured formation enthalpies by 0.05 eV per atom and volumes by 1.5% on average. Its competing phases and elements may have used any of our builds. Put on one zero, their energies agreed within 0.13 meV per atom in nine of ten, but about one magnetic run in fifty ended in another state."}, "notes": ["A learned potential took the relaxation's first steps, and DFT finished it. No distortion of lower symmetry was looked for, except any that an order of spins or orbitals brings, so the crystal may be unstable against one.", "The values with spin–orbit coupling rest on a further run, with no atom moved. All the others leave it out.", "The hull is built from a list of measured and predicted phases of these elements, in the same method. Most of those were relaxed by a learned potential and then loosely by DFT, which in a few left the potential's cell as it was.", "In our tests the cohesive energies of 22 transition metals missed by 0.4 eV per atom on average, and a compound carries its elements' errors in proportion.", "The states at the Fermi level are averaged over about 0.1 eV.", "A label such as W1 counts that element's sites, in the structure's order.", "The formation energy is relative to bcc W, bcc Mo and antiferromagnetic bcc Cr.", "Our list of phases has no other structure of this formula, so none was compared.", "r²SCAN puts the magnetic metals Cr, Fe and Co too low in energy beside many of their compounds, so one that has been made can seem unstable, most of all where that element is among its competing phases. In our tests, the formation energies of CoSb, Co₂P, Zr₂Co, HfCo₂, FeGe, FeSi and Cr₃Si lay about 0.1 to 0.2 eV per atom above measured ones, but those of Pt's alloys with Cr or Fe (CrPt₃, FePt, FePt₃ and Fe₃Pt) lay about as far below."], "structure": {"cell": {"a": 5.202, "b": 5.443, "c": 6.839, "alpha": 82.48, "beta": 78.12, "gamma": 79.89}, "sites": [["W", "2i", 0.1653, 0.5827, 0.3301], ["W", "2i", 0.1658, 0.0844, 0.3317], ["W", "2i", 0.4977, 0.2522, 0.0001], ["Mo", "1a", 0, 0, 0], ["Mo", "2i", 0.331, 0.6652, 0.6695], ["Mo", "2i", 0.3321, 0.1677, 0.6682], ["Cr", "1c", 0, 0.5, 0]], "relaxed_in": "r²SCAN", "before_relaxation": {"source": "a calculated one from the Alexandria database", "space_group": "P-1", "cell": {"a": 5.238, "b": 5.472, "c": 6.872, "alpha": 82.24, "beta": 78.05, "gamma": 80.06}, "sites": [["W", "2i", 0.1654, 0.5827, 0.3301], ["W", "2i", 0.1657, 0.0845, 0.3316], ["W", "2i", 0.498, 0.2522, 0], ["Mo", "1a", 0, 0, 0], ["Mo", "2i", 0.3309, 0.6653, 0.6695], ["Mo", "2i", 0.3323, 0.1676, 0.6681], ["Cr", "1c", 0, 0.5, 0]]}}, "values": {"formation_energy_eV_per_atom": 0.051, "energy_above_hull_meV_per_atom": 57, "cohesive_energy_eV_per_atom": 6.57, "band_gap_eV": 0.0, "states_at_fermi_level_per_eV_per_atom": 0.49, "unenhanced_sommerfeld_coefficient_mJ_per_K2_per_mol_of_atoms": 1.16, "density_g_per_cm3": 14.62, "volume_Å3_per_atom": 15.47, "magnetic_order": "none", "list_of_orders": [{"order": "parallel spins (0.4 μB on Cr)", "energy_meV_per_magnetic_atom": -3.1}, {"order": "no moments", "energy_meV_per_magnetic_atom": 0}], "formation_energy_with_spin_orbit_eV_per_atom": 0.058, "band_gap_with_spin_orbit_eV": 0.0, "states_at_fermi_level_with_spin_orbit_per_eV_per_atom": 0.48, "dimensions_of_bonding": 3, "is_polar": false, "nearest_neighbours_Å": {"W–Cr": 2.69, "Mo–Cr": 2.7, "W–Mo": 2.7}, "neighbours": {"W1": "1 Cr at 2.69 Å, 7 Mo (3 at 2.70 to 2.75 and 4 at 3.12 to 3.16 Å) and 6 W (4 at 2.71 to 2.74 and 2 at 3.11 to 3.16 Å)", "W2": "7 Mo (4 at 2.70 to 2.74 and 3 at 3.14 to 3.17 Å), 6 W (4 at 2.71 to 2.74 and 2 at 3.15 to 3.16 Å) and 1 Cr at 3.13 Å", "W3": "2 Cr at 2.70 and 3.14 Å, 6 W (4 at 2.70 to 2.74 and 2 at 3.11 to 3.15 Å) and 6 Mo (3 at 2.71 to 2.73 and 3 at 3.12 to 3.15 Å)", "Mo1": "8 W (4 at 2.71 to 2.73 and 4 at 3.13 to 3.14 Å), 4 Mo (2 at 2.71 and 2 at 3.13 Å) and 2 Cr at 2.72 Å", "Mo2": "1 Cr at 2.70 Å, 8 W (4 at 2.70 to 2.75 and 4 at 3.12 to 3.17 Å) and 5 Mo (3 at 2.71 to 2.75 and 2 at 3.13 to 3.16 Å)", "Mo3": "8 W (4 at 2.70 to 2.74 and 4 at 3.14 to 3.16 Å), 5 Mo (4 at 2.71 to 2.75 and 1 at 3.16 Å) and 1 Cr at 3.13 Å", "Cr": "8 W (4 at 2.69 to 2.70 and 4 at 3.13 to 3.14 Å) and 6 Mo (2 at 2.70, 2 at 2.72 and 2 at 3.13 Å)"}, "lowest_mixture_of_other_formulas": [{"formula": "WMo", "space_group": "Pm-3m", "share_of_atoms": 0.806, "formation_energy_eV_per_atom": -0.008, "structure_is_from": "OQMD"}, {"formula": "W7Mo", "space_group": "R-3m", "share_of_atoms": 0.111, "formation_energy_eV_per_atom": -0.003, "structure_is_from": "Alexandria"}, {"formula": "Cr", "share_of_atoms": 0.083}], "energy_above_that_mixture_meV_per_atom": 57}, "notes_on_the_results": {"notes": ["This is the lowest state found from six collinear starts. The list's distances and energies, per Cr, are from rougher runs with fewer k-points, on the structure relaxed from parallel spins. With the two compared states relaxed and with the full k-points, none of them keeps its moments."]}, "run_times": {"relaxation_and_ground_state": ["The learned potential PET-OMat, first guess at the structure, which DFT may not use (12 atoms): 11 s on 4 vCPUs (AMD EPYC).", "r²SCAN single point (12 atoms, 60 k-points, spin-polarised): 66 s on 4 vCPUs (Intel Xeon).", "r²SCAN single point, 27 runs: from 5 s (12 atoms, 196 k-points, light settings) to 3.2 min (24 atoms, 270 k-points, spin-polarised) on 16 vCPUs, summing to 16 min.", "r²SCAN relaxation, 13 runs: from 20 s (12 atoms, 224 k-points, spin-polarised, 2 steps) to 1.9 min (24 atoms, 108 k-points, spin-polarised, 18 steps) on 16 vCPUs, summing to 17 min.", "r²SCAN single point (24 atoms, 84 k-points, spin-polarised, light settings): 50 s on 16 vCPUs (AMD EPYC).", "r²SCAN single point with band energies (12 atoms, 252 k-points, bands at 621 k-points): 41 s on 16 vCPUs (Intel Xeon).", "r²SCAN single point with density of states (12 atoms, 108 k-points, 864-point k-mesh for the density of states): 10 s on 16 vCPUs (AMD EPYC).", "r²SCAN+SOC single point with density of states (12 atoms, 108 k-points, 864-point k-mesh for the density of states): 60 s on 16 vCPUs (AMD EPYC).", "Together these used 9.7 vCPU-hours."]}}